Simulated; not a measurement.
{"formula": "CaLaMgAg", "space_group": "F-43m", "property": "plasma frequency and Fermi velocity", "method": {"name": "r²SCAN", "program": "The DFT code and BoltzTraP2 26.3.1", "known_error": "In our tests on 28 metals, its plasma frequencies missed the measured ones by 13% in the median and were mostly too high, most of all in the magnets Fe and FeSn, at 1.7 and 2.6 times the measured."}, "notes": ["BoltzTraP2 interpolated the bands from 165 irreducible k-points. The sums over the Fermi surface are at 300 K, without spin–orbit coupling. The plasma frequency is Drude's, unscreened. All electrons are taken to have one mean free path λ, which isn't calculated. Correlations that make electrons heavier are left out."], "structure": {"cell": {"a": 7.703}, "sites": [["Ca", "4a", 0, 0, 0], ["La", "4b", 0.5, 0.5, 0.5], ["Mg", "4c", 0.25, 0.25, 0.25], ["Ag", "4d", 0.75, 0.75, 0.75]], "relaxed_in": "r²SCAN", "starting_structure": "a calculated one from the Alexandria database"}, "values": {"plasma_frequency_eV": 3.17, "rms_fermi_velocity_1e5_m_per_s": 4.24, "resistivity_times_mean_free_path_1e-16_ohm_m2": 22.0}, "ground_state": {"method": "r²SCAN", "program": "dft", "energy_above_hull_meV_per_atom": 59, "magnetic_order": "none"}, "notes_on_the_results": {"notes": ["On their own k-mesh, these sums have 0.61 states per eV and atom at the Fermi level."]}, "run_times": {"this_property": ["r²SCAN single point with band energies, 5 runs (4 atoms, 7×7×7 k-mesh): from 8 s (bands at 35 k-points) to 30 s (bands at 320 k-points) on 4 vCPUs (Intel Xeon), summing to 94 s.", "BoltzTraP2, band interpolation and Boltzmann transport, 3 runs (4 atoms): from 4 s (3 bands, 35 irreducible k-points) to 4 s (4 bands, 165 irreducible k-points) on 4 vCPUs (AMD EPYC), summing to 12 s.", "Together these used 7.1 vCPU-minutes."]}}